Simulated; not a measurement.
{"material": "amorphous SiO₂/largely crystalline HfO₂ with an oxide layer of 50% Bi and 50% La", "family": "dipole layers between amorphous silica and largely crystalline hafnia", "design": {"dopant": "La", "codopant": "Bi", "share": 50}, "added_cations_1e14_per_cm2": {"Bi": 3.63, "La": 3.63}, "method": "Learned potentials made this structure. NEP89 quenched the two films, and PET-MAD relaxed them, and then, with every mass set to 25 u, melted the middle of the stack at 5000 K, held it at 3200 K for 4.5 ps, cooled it to 1400 K in 9 ps and then to 100 K, and relaxed it. r²SCAN at 500 eV (PAW, Γ point, dipole correction) then relaxed it for up to 12 steps, towards 0.12 eV/Å. Atoms tagged 0 stayed where the potentials put them, and those tagged 2 moved as one body. The undoped stacks' and crystalline oxides' values were calculated beforehand in the DFT code, with the same PAW files. A threshold shift is the vacuum step of a blank, which is the same stack with a layer of HfO₂, less this stack's.", "check_against_measurements": "This method missed its check: for six elements, differences between mean shifts were 0.32 V off, where 0.25 was allowed and predicting no change gives 0.44. That supports a large change's direction, and not its size. The other quantities are unchecked. No measured shift was compared for Bi.", "limits": "There is no silicon channel, gate metal or fixed charge, and the layer was put at the interface by hand. The potentials have no explicit long-range electrostatics. PET-MAD's energies favour large dipoles more than r²SCAN's do, so it probably exaggerates differences between layers. The slab's free faces can set its gap. The melt's height is fixed by an assumed volume for each oxide, which the added thickness mostly repeats.", "note": "This is one small glass. Its step scatters from glass to glass by 0.6 to 1.2 V, depending on the layer, so only the mean of many is a prediction. A state's shares are as the DFT code divides it among the atoms, and another division would give other shares.", "zero_of_the_shifts": "The blank only adds HfO₂ to HfO₂, which should shift nothing, yet its vacuum step lies 0.26 ± 0.05 V from that of the stack with no layer, for an unknown cause. So the zero of these shifts is unsure by about that much, and those from the blank were mostly more negative than the measured ones.", "threshold_shift_of_all_cells_V": {"mean": -0.727, "standard_error": 0.077, "cells": 128, "mean_from_the_stack_with_no_layer": -0.463}, "r2SCAN": {"vacuum_step_hafnia_less_silica_eV": -0.926, "slab_gap_eV": 3.538, "highest_filled_state_shares": {"Si": 0.01, "O": 0.85, "Hf": 0.02, "Bi": 0.11, "La": 0.01}, "lowest_empty_state_shares": {"Si": 0.01, "O": 0.45, "Hf": 0.1, "Bi": 0.35, "La": 0.09}, "threshold_shift_V": -1.095, "largest_force_left_eV_per_angstrom": 0.061, "dopants": {"Bi": {"effective_coordination_number": 3.31, "oxygen_bond_angstrom": 2.154, "share_of_its_oxygens_on_Si": 0.58, "share_of_its_oxygens_on_Hf": 0.25}, "La": {"effective_coordination_number": 5.08, "oxygen_bond_angstrom": 2.385, "share_of_its_oxygens_on_Si": 0.52, "share_of_its_oxygens_on_Hf": 0.61}}, "Si_O_Si_bridges": 40, "oxygens_on_one_Si": 17, "O_O_bonds": 0}, "structure_from_the_learned_potentials": {"cell_angstrom": [10.5, 10.5, 30.0], "elements": "Si O O Si O O Si O O O O O O O O O O O Si Si O Si O O O O Si Si O O Si O O Si Si O Si O Si Si O O O O Si Si O O O O O O O Si Si O O O Si Si Si O O Si O O O Si O O O Si O Hf Hf O Hf O O O Hf O O Hf O O O O O O Hf Hf Hf O O O O Hf O Hf Hf O O Hf Hf O O Hf O Hf Hf O Hf O Hf O Hf O O O O O Hf O O Hf O O O Hf O O O O O O O O O O O Hf O Hf O O O O Bi Bi O O La Bi Bi O O O O La La O O La", "tags": "11011001011100100110111101100100010001010000011110010010001101101000101011122212211221222112121122221112122112222112111122112212112121122122111211111111111111111111", "positions_angstrom": [[7.018, 7.503, 11.889], [2.904, 6.496, 10.093], [6.627, 9.704, 5.62], [8.384, 1.162, 11.09], [9.904, 4.774, 12.31], [6.718, 4.893, 7.814], [4.509, 2.993, 8.527], [5.856, 3.017, 9.499], [7.6, 8.615, 7.912], [8.701, 5.734, 19.203], [4.4, 3.542, 16.982], [6.789, 8.273, 10.46], [5.556, 5.339, 5.477], [1.045, 4.351, 6.137], [4.204, 9.977, 10.135], [8.348, 3.036, 8.477], [1.243, 9.675, 5.751], [7.949, 4.758, 10.251], [0.711, 5.316, 13.19], [0.204, 8.68, 6.527], [5.827, 6.469, 12.274], [6.126, 0.067, 16.919], [4.054, 3.472, 11.792], [0.766, 0.5, 9.643], [4.457, 6.346, 7.596], [7.491, 0.279, 9.93], [1.417, 6.874, 10.72], [7.862, 9.688, 6.697], [9.864, 2.401, 6.44], [0.022, 6.096, 10.169], [4.021, 10.445, 8.637], [7.293, 3.114, 6.029], [2.915, 6.08, 5.504], [0.582, 2.12, 9.855], [3.371, 5.82, 8.659], [4.822, 3.277, 6.948], [7.117, 3.914, 9.058], [9.56, 2.163, 10.463], [1.555, 5.878, 6.393], [9.227, 5.557, 11.037], [3.652, 4.265, 9.076], [3.831, 10.454, 5.516], [1.917, 5.953, 7.974], [3.85, 1.557, 8.726], [6.113, 4.17, 6.475], [2.536, 3.002, 12.277], [9.28, 9.053, 10.045], [2.518, 3.808, 20.528], [6.944, 10.235, 18.296], [1.891, 1.73, 6.369], [5.171, 9.845, 7.655], [1.652, 2.672, 10.943], [8.015, 0.734, 7.185], [0.844, 2.901, 6.874], [9.325, 7.316, 19.151], [9.223, 9.119, 6.019], [2.683, 10.059, 7.801], [0.941, 3.118, 8.487], [0.302, 9.429, 9.643], [7.756, 9.181, 9.52], [2.395, 0.167, 6.314], [8.457, 6.778, 11.755], [6.602, 9.413, 15.827], [8.362, 2.306, 7.006], [1.257, 8.48, 10.529], [4.749, 7.971, 5.597], [0.517, 7.113, 6.136], [4.431, 6.442, 5.982], [1.422, 6.511, 12.31], [0.293, 8.938, 8.134], [7.159, 1.954, 11.884], [5.069, 9.499, 6.056], [7.846, 7.948, 19.645], [6.621, 2.094, 20.409], [10.37, 2.131, 16.464], [3.739, 9.078, 22.704], [4.856, 7.33, 22.993], [6.221, 0.327, 24.465], [0.83, 4.955, 18.71], [3.737, 5.583, 22.704], [4.854, 0.328, 22.99], [2.4, 0.258, 20.619], [10.067, 9.045, 19.002], [7.52, 9.072, 24.093], [3.739, 2.08, 22.702], [2.228, 9.313, 18.555], [8.989, 5.576, 22.705], [6.265, 2.072, 22.507], [8.664, 0.322, 24.515], [10.482, 2.008, 18.809], [8.946, 0.427, 19.006], [2.271, 9.077, 24.097], [0.617, 5.397, 16.719], [3.415, 3.83, 24.517], [7.978, 2.22, 18.716], [5.779, 3.66, 14.399], [8.664, 3.821, 24.514], [4.854, 3.831, 22.99], [8.668, 7.324, 24.521], [7.516, 2.072, 24.091], [3.863, 0.287, 19.066], [2.68, 1.972, 18.758], [4.494, 0.186, 17.031], [2.268, 2.079, 24.092], [3.426, 7.37, 18.594], [0.972, 3.829, 24.466], [8.99, 9.072, 22.704], [1.127, 9.154, 20.369], [6.625, 1.444, 16.158], [10.108, 7.324, 22.996], [10.104, 3.824, 22.991], [1.019, 9.067, 22.513], [7.519, 5.573, 24.093], [10.378, 0.355, 20.788], [6.33, 9.154, 20.286], [3.42, 7.331, 24.523], [1.327, 2.016, 20.363], [2.341, 7.268, 20.257], [2.18, 6.913, 17.07], [5.063, 0.272, 20.792], [6.267, 9.07, 22.509], [6.227, 7.324, 24.467], [3.985, 3.56, 19.039], [10.467, 3.793, 20.875], [6.222, 3.827, 24.465], [2.268, 5.579, 24.096], [7.77, 3.737, 20.603], [1.015, 2.072, 22.509], [9.563, 4.013, 17.078], [9.278, 3.806, 19.171], [6.266, 5.574, 22.508], [1.454, 0.806, 16.048], [1.016, 5.573, 22.511], [1.492, 3.526, 16.199], [9.515, 0.271, 17.012], [3.414, 0.33, 24.515], [8.988, 2.071, 22.701], [10.317, 7.194, 20.606], [0.977, 7.323, 24.472], [0.973, 0.329, 24.466], [7.673, 0.306, 20.633], [1.377, 5.45, 20.498], [5.289, 7.48, 20.946], [10.104, 0.323, 22.991], [5.24, 1.966, 18.931], [9.296, 2.151, 14.89], [9.041, 0.233, 12.205], [2.872, 1.678, 13.132], [5.34, 8.661, 14.33], [5.99, 4.272, 12.417], [5.32, 0.062, 13.607], [9.964, 7.078, 17.576], [6.528, 5.714, 20.204], [3.061, 2.115, 15.548], [6.409, 3.516, 16.383], [5.144, 3.704, 20.767], [7.078, 8.549, 13.15], [1.795, 4.094, 13.212], [4.78, 8.849, 18.879], [0.693, 9.088, 16.821], [7.933, 0.588, 14.122], [0.41, 5.793, 14.702], [4.361, 5.615, 18.823], [4.876, 0.994, 11.645]]}, "structure_after_r2SCAN": {"cell_angstrom": [10.5, 10.5, 30.0], "elements": "Si O O Si O O Si O O O O O O O O O O O Si Si O Si O O O O Si Si O O Si O O Si Si O Si O Si Si O O O O Si Si O O O O O O O Si Si O O O Si Si Si O O Si O O O Si O O O Si O Hf Hf O Hf O O O Hf O O Hf O O O O O O Hf Hf Hf O O O O Hf O Hf Hf O O Hf Hf O O Hf O Hf Hf O Hf O Hf O Hf O O O O O Hf O O Hf O O O Hf O O O O O O O O O O O Hf O Hf O O O O Bi Bi O O La Bi Bi O O O O La La O O La", "tags": "11011001011100100110111101100100010001010000011110010010001101101000101011122212211221222112121122221112122112222112111122112212112121122122111211111111111111111111", "positions_angstrom": [[7.025, 7.389, 11.816], [2.91, 6.511, 10.084], [6.627, 9.704, 5.62], [8.366, 1.102, 11.079], [9.953, 4.681, 12.195], [6.718, 4.893, 7.814], [4.509, 2.993, 8.527], [5.861, 3.015, 9.485], [7.6, 8.615, 7.912], [8.678, 5.323, 18.981], [4.405, 3.204, 16.788], [6.798, 8.162, 10.394], [5.556, 5.339, 5.477], [1.045, 4.351, 6.137], [4.179, 9.92, 10.112], [8.348, 3.036, 8.477], [1.243, 9.675, 5.751], [7.96, 4.756, 10.225], [0.729, 5.243, 13.093], [0.204, 8.68, 6.527], [5.851, 6.347, 12.208], [6.068, -0.289, 16.729], [4.102, 3.302, 11.749], [0.734, 0.49, 9.631], [4.457, 6.346, 7.596], [7.487, 0.218, 9.91], [1.411, 6.879, 10.689], [7.862, 9.688, 6.697], [9.864, 2.401, 6.44], [0.032, 6.105, 10.109], [4.021, 10.445, 8.637], [7.293, 3.114, 6.029], [2.915, 6.08, 5.504], [0.55, 2.11, 9.846], [3.371, 5.82, 8.659], [4.822, 3.277, 6.948], [7.117, 3.914, 9.058], [9.524, 2.134, 10.459], [1.555, 5.878, 6.393], [9.258, 5.529, 10.984], [3.652, 4.265, 9.076], [3.831, 10.454, 5.516], [1.917, 5.953, 7.974], [3.85, 1.557, 8.726], [6.113, 4.17, 6.475], [2.555, 2.941, 12.219], [9.28, 8.979, 10.034], [2.508, 3.384, 20.322], [6.897, 9.879, 18.093], [1.891, 1.73, 6.369], [5.171, 9.845, 7.655], [1.64, 2.652, 10.905], [8.015, 0.734, 7.185], [0.844, 2.901, 6.874], [9.303, 6.904, 18.921], [9.223, 9.119, 6.019], [2.683, 10.059, 7.801], [0.941, 3.118, 8.487], [0.286, 9.419, 9.645], [7.76, 9.128, 9.512], [2.395, 0.167, 6.314], [8.5, 6.726, 11.753], [6.558, 9.034, 15.681], [8.362, 2.306, 7.006], [1.265, 8.49, 10.532], [4.749, 7.971, 5.597], [0.517, 7.113, 6.136], [4.431, 6.442, 5.982], [1.38, 6.515, 12.277], [0.293, 8.938, 8.134], [7.124, 1.837, 11.887], [5.069, 9.499, 6.056], [7.819, 7.545, 19.386], [6.604, 1.668, 20.168], [10.398, 1.739, 16.279], [3.721, 8.653, 22.459], [4.838, 6.904, 22.748], [6.203, -0.099, 24.22], [0.832, 4.536, 18.504], [3.719, 5.158, 22.459], [4.836, -0.097, 22.745], [2.374, -0.154, 20.391], [10.033, 8.632, 18.754], [7.502, 8.647, 23.848], [3.721, 1.655, 22.457], [2.206, 8.898, 18.336], [8.971, 5.15, 22.46], [6.247, 1.647, 22.262], [8.646, -0.103, 24.27], [10.458, 1.583, 18.555], [8.917, 0.01, 18.754], [2.253, 8.651, 23.852], [0.619, 4.998, 16.534], [3.397, 3.405, 24.272], [7.962, 1.809, 18.477], [5.773, 3.496, 14.3], [8.646, 3.396, 24.269], [4.836, 3.406, 22.745], [8.651, 6.899, 24.276], [7.498, 1.646, 23.846], [3.826, -0.124, 18.852], [2.648, 1.571, 18.522], [4.436, -0.214, 16.811], [2.25, 1.653, 23.847], [3.423, 6.976, 18.4], [0.954, 3.404, 24.221], [8.972, 8.647, 22.459], [1.094, 8.735, 20.122], [6.552, 1.09, 15.949], [10.09, 6.899, 22.751], [10.086, 3.398, 22.746], [1.001, 8.642, 22.268], [7.501, 5.148, 23.848], [10.358, -0.057, 20.536], [6.315, 8.739, 20.053], [3.402, 6.906, 24.278], [1.298, 1.599, 20.128], [2.318, 6.865, 20.043], [2.184, 6.515, 16.878], [5.048, -0.143, 20.553], [6.249, 8.645, 22.264], [6.209, 6.899, 24.222], [3.96, 3.151, 18.828], [10.46, 3.372, 20.636], [6.204, 3.402, 24.22], [2.25, 5.154, 23.851], [7.756, 3.313, 20.371], [0.997, 1.647, 22.264], [9.564, 3.625, 16.872], [9.261, 3.401, 18.952], [6.248, 5.149, 22.263], [1.436, 0.385, 15.822], [0.999, 5.147, 22.266], [1.492, 3.139, 15.973], [9.46, -0.143, 16.716], [3.396, -0.095, 24.27], [8.97, 1.646, 22.456], [10.295, 6.787, 20.361], [0.959, 6.898, 24.227], [0.955, -0.097, 24.221], [7.67, -0.112, 20.398], [1.398, 5.035, 20.282], [5.255, 7.067, 20.69], [10.086, -0.102, 22.746], [5.213, 1.552, 18.688], [9.3, 1.844, 14.726], [9.059, 0.129, 12.128], [2.78, 1.588, 13.069], [5.259, 8.327, 14.203], [6.056, 4.101, 12.355], [5.053, -0.241, 13.614], [9.947, 6.658, 17.362], [6.505, 5.293, 19.966], [3.083, 1.688, 15.389], [6.418, 3.172, 16.248], [5.136, 3.284, 20.527], [7.033, 8.452, 13.056], [1.889, 4.105, 13.105], [4.77, 8.461, 18.638], [0.682, 8.649, 16.571], [8.018, 0.188, 14.115], [0.358, 5.656, 14.597], [4.322, 5.211, 18.634], [4.83, 0.831, 11.705]]}, "run_times": ["melt and quench of 2 cells with the learned potential PET-MAD, 64 runs (164 atoms): 2,328 to 7,603 s each on 4 vCPUs (AMD EPYC, Intel Xeon).", "r²SCAN relaxation, 128 runs (164 atoms): 131 to 1,027 s each on 16 vCPUs (AMD EPYC, Intel Xeon).", "HSE06 single point, 4 runs (164 atoms): 417 to 1,067 s each on 16 vCPUs (AMD EPYC, Intel Xeon)."]}